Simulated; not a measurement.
{"formula": "Fe2GeP", "space_group": "P2_1/c", "property": "altermagnetism and spin splitting", "method": {"name": "r²SCAN", "program": "dft", "known_error": "Its classing of a given order agreed with a second analysis for all 137 antiferromagnets in our tests, so it is as sure as the calculated order and structure."}, "notes": ["In the calculated order, spins are parallel out to 2.65 Å, and opposed in all of the Fe1–Fe1 pairs at 2.69 Å and in none of the Fe1–Fe2 pairs at 2.80 Å. An element's sites are numbered as they come in the structure. The real crystal's pattern can be another.", "The remaining notes are on the crystal's structure and ground state.", "r²SCAN puts the magnetic metals Cr, Fe and Co too low in energy beside many of their compounds, so one that has been made can seem unstable, most of all where that element is among its competing phases.", "r²SCAN can give a metal moments that are too large, or that the real one lacks, and can choose the wrong order."], "values": {"is_altermagnet": false, "largest_spin_moment_within_a_sphere_μB": 2.08, "best_other_order_less_best_altermagnet_meV_per_magnetic_atom": -85}, "structure": {"cell": {"a": 6.512, "b": 5.935, "c": 5.161, "beta": 89.7}, "sites": [["Fe", "4e", 0.0949, 0.201, 0.0069], ["Fe", "4e", 0.3342, 0.7093, 0.4989], ["Ge", "4e", 0.3744, 0.099, 0.3033], ["P", "4e", 0.1113, 0.5516, 0.1907]], "relaxed_in": "r²SCAN", "starting_structure": "a guess, made by putting other elements into another crystal's structure, and relaxing or resizing it with learned potentials"}, "ground_state": {"method": "r²SCAN", "program": "dft", "energy_above_hull_meV_per_atom": 83, "magnetic_order": "antiferromagnetic"}, "notes_on_the_results": {"notes": ["It isn't an altermagnet, since an inversion takes one spin's atoms to the other's, which makes the two spins' bands the same at every k-point. Of the orders that were searched, the best altermagnet lies 85 meV per Fe higher. That compares the best order of each sort on the structure and k-points of the search's rougher runs, and so leaves out what each gains by relaxing."]}}